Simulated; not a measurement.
{"formula": "Ni6Cu5Sn", "space_group": "Cmmm", "property": "plasma frequency and Fermi velocity", "method": {"name": "r²SCAN", "program": "The DFT code and BoltzTraP2 26.3.1", "known_error": "In our tests on 28 metals, its plasma frequencies missed the measured ones by 13% in the median and were mostly too high, most of all in the magnets Fe and FeSn, at 1.7 and 2.6 times the measured."}, "notes": ["BoltzTraP2 interpolated the bands from 1687 irreducible k-points. The sums over the Fermi surface are at 300 K, without spin–orbit coupling. The plasma frequency is Drude's, unscreened. All electrons are taken to have one mean free path λ, which isn't calculated. Correlations that make electrons heavier are left out.", "These are the figures of the magnetic order that is given, and can change much with that order."], "caution": "The crystal's structure or ground state is in some doubt; see the notes after the results.", "structure": {"cell": {"a": 3.697, "b": 11.052, "c": 6.785}, "sites": [["Ni", "4k", 0, 0, 0.2396], ["Ni", "8n", 0, 0.3303, 0.241], ["Cu", "2b", 0.5, 0, 0], ["Cu", "4i", 0, 0.1664, 0], ["Cu", "4j", 0, 0.1746, 0.5], ["Sn", "2c", 0.5, 0, 0.5]], "relaxed_in": "r²SCAN", "starting_structure": "a calculated one from the Alexandria database"}, "values": {"plasma_frequency_eV": 5.15, "rms_fermi_velocity_1e5_m_per_s": 4.44, "resistivity_times_mean_free_path_1e-16_ohm_m2": 9.01, "lowest_plasma_frequency_eV": 4.86, "highest_plasma_frequency_eV": 5.58, "resistivity_times_mean_free_path_along_best_axis_1e-16_ohm_m2": 8.1, "resistivity_times_mean_free_path_along_worst_axis_1e-16_ohm_m2": 9.75, "spin_polarisation_of_current_percent": 6}, "ground_state": {"method": "r²SCAN", "program": "dft", "energy_above_hull_meV_per_atom": 66, "magnetic_order": "ferromagnetic", "kind_of_order_is_decided_in_this_method": false}, "notes_on_the_results": {"notes": ["The plasma frequency is 5.58 eV along c, 4.97 along a and 4.86 along b, with a root mean square of 5.15.", "The resistivity times λ is 8.10 × 10⁻¹⁶ Ω m² along c, 9.33 along a and 9.75 along b, with a harmonic mean of 9.01.", "The mean plasma frequency is 3.74 eV for the majority spin and 3.53 eV for the minority spin, which add in squares. In these sums the two spins have 0.25 and 0.34 states per eV and atom, with root-mean-square velocities of 4.94 and 4.02 × 10⁵ m/s. With one relaxation time, the current's spin polarisation is 6%, in favour of the majority spin.", "The remaining notes are on the crystal's structure and ground state.", "The magnetic order is undecided, since the lowest states are too close to rank with confidence. DFT often gives a metal weak moments that the real one lacks, so this one's may not be real."]}, "run_times": {"this_property": ["r²SCAN single point with band energies, 12 runs (12 atoms, 750 k-points, spin-polarised): from 27 s (bands at 302 k-points) to 81 s (bands at 338 k-points) on 16 vCPUs, summing to 11 min.", "BoltzTraP2, band interpolation and Boltzmann transport, 4 runs (12 atoms, 22 bands): from 17 s (102 irreducible k-points) to 31 s (1,687 irreducible k-points) on 4 vCPUs (AMD EPYC), summing to 84 s.", "Together these used 3.2 vCPU-hours."]}}